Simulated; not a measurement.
{"formula": "MgZnV4O10", "space_group": "Amm2", "property": "phonon spectrum", "method": {"name": "harmonic phonons by finite displacements in r²SCAN+U", "program": "The DFT code for the forces and phonopy 4.13 for the interpolation, with our own scripts for the force constants and sums", "known_error": "In our tests of r²SCAN on magnetic insulators, mostly with a U, the highest optical frequency at Γ, without any longitudinal shift, was typically 1% from the measured one and at worst 35% (17 crystals), and the entropy, which lacks the spins' part, up to 22% too low (4)."}, "notes": ["The force constants are from frozen waves at 6 distinct wavevectors, on a superlattice that is at least 7 Å across.", "The LO–TO splitting is from Born charges and ε∞ found by perturbation theory with PBEsol+U, on the crystal as relaxed in PBEsol+U, with a U of 2.4 eV on V, so the longitudinal modes and the highest frequency are less sure than the rest.", "The optical frequencies at Γ are without the shift of the longitudinal modes.", "The sums over the modes are given whether or not the crystal survives to each temperature, and leave out anharmonicity, thermal expansion and the spins' part.", "An instability between the calculated wavevectors could be missed, as could a weak one to a uniform strain.", "The Debye temperature is that of a Debye spectrum with the same mean frequency, and can lie far from the usual one, which rests on the sound waves.", "The dispersion's lines are in the reciprocal axes of the conventional cell, and run from Γ up to the wave that doubles the primitive cell. A point with * is interpolated, which is least sure for the lowest branches, and can make a real mode imaginary. At ζ = 0 the longitudinal modes have their shift for that direction. On a superlattice under 10 Å across, a low mode with * can be off by half or more, as one was in our test of HfVGe. Here the interpolation may well make the lowest modes too soft.", "Wavevectors q are in the reciprocal axes of the conventional cell.", "The remaining notes are on the crystal's structure and ground state.", "r²SCAN+U can choose the wrong magnetic order, or give one to a crystal that really has none.", "A U can give moments to a compound with one d electron that really has none, as it does the metal SrVO₃, and VO₂, whose ions really pair."], "caution": "Some of these results are doubtful; see the notes after them.", "values": {"has_imaginary_modes": false, "highest_frequency_cm-1": 1073, "optical_frequencies_at_gamma_cm-1": [94, 101, 104, 122, 128, 132, 152, 159, 190, 202, 207, 208, 212, 248, 256, 281, 310, 313, 316, 325, 333, 336, 366, 375, 406, 421, 432, 452, 465, 495, 507, 528, 531, 539, 569, 573, 598, 630, 634, 646, 653, 948, 986, 996, 1016], "highest_longitudinal_frequency_at_gamma_cm-1": 1070, "frequencies_at_zone_boundary_cm-1": {"q = (1/2, 0, 0)": [46, 48, 66, 67, 92, 103, 124, 133, 148, 154, 156, 170, 195, 204, 212, 213, 250, 255, 284, 305, 316, 322, 325, 327, 361, 383, 386, 390, 405, 422, 452, 484, 500, 531, 533, 534, 570, 572, 603, 628, 631, 633, 650, 683, 967, 983, 1003, 1013], "q = (0, 0, 1)": [46, 76, 78, 83, 124, 128, 131, 144, 162, 162, 180, 181, 186, 202, 212, 218, 250, 252, 272, 298, 313, 317, 320, 330, 346, 363, 371, 404, 417, 438, 454, 479, 491, 509, 512, 531, 541, 568, 573, 575, 605, 630, 630, 634, 973, 1010, 1035, 1073], "q = (1/2, 0, 1)": [65, 66, 84, 117, 122, 128, 128, 146, 150, 165, 173, 176, 185, 197, 205, 213, 244, 256, 274, 298, 307, 317, 324, 342, 355, 365, 374, 390, 417, 426, 454, 472, 489, 524, 524, 531, 553, 565, 570, 571, 614, 619, 632, 633, 983, 998, 1050, 1060], "q = (1/2, 1/2, 1/2)": [82, 90, 102, 111, 126, 142, 153, 173, 177, 186, 192, 219, 228, 238, 259, 262, 287, 296, 299, 305, 329, 337, 342, 371, 373, 396, 406, 429, 430, 433, 438, 442, 453, 469, 484, 496, 511, 514, 573, 586, 695, 698, 706, 708, 947, 966, 989, 1000], "q = (0, 1/2, 1/2)": [83, 89, 94, 120, 128, 141, 149, 163, 174, 192, 205, 225, 228, 250, 257, 262, 274, 289, 292, 301, 323, 338, 347, 354, 384, 397, 423, 427, 439, 444, 444, 446, 459, 460, 465, 477, 517, 525, 569, 585, 694, 699, 706, 708, 947, 966, 989, 1000]}, "dispersion_cm-1": {"(ζ, 0, 0)": {"ζ = 0": [0, 0, 0, 94, 101, 111, 122, 128, 133, 155, 159, 191, 203, 207, 208, 212, 248, 265, 281, 310, 313, 322, 325, 333, 338, 366, 375, 406, 421, 439, 452, 465, 507, 528, 531, 539, 569, 573, 596, 630, 632, 634, 646, 676, 965, 988, 996, 1016], "ζ = 1/4*": [23, 35, 49, 77, 91, 123, 124, 131, 131, 157, 157, 182, 198, 205, 211, 212, 249, 260, 283, 307, 315, 318, 326, 331, 357, 363, 381, 403, 414, 428, 452, 475, 504, 530, 531, 538, 569, 573, 599, 630, 630, 634, 648, 680, 966, 985, 1000, 1015], "ζ = 1/2": [46, 48, 66, 67, 92, 103, 124, 133, 148, 154, 156, 170, 195, 204, 212, 213, 250, 255, 284, 305, 316, 322, 325, 327, 361, 383, 386, 390, 405, 422, 452, 484, 500, 531, 533, 534, 570, 572, 603, 628, 631, 633, 650, 683, 967, 983, 1003, 1013]}, "(0, ζ, 0)": {"ζ = 0": [0, 0, 0, 94, 101, 104, 124, 128, 132, 152, 161, 190, 203, 207, 210, 212, 249, 256, 281, 310, 313, 316, 325, 333, 336, 366, 375, 406, 421, 432, 458, 465, 495, 507, 528, 539, 539, 569, 598, 630, 634, 646, 653, 747, 948, 986, 996, 1016], "ζ = 1/2*": [72, 97, 108, 118, 126, 140, 150, 160, 179, 182, 205, 222, 232, 248, 257, 261, 271, 291, 293, 307, 320, 336, 348, 361, 376, 396, 422, 428, 441, 442, 445, 446, 457, 461, 466, 480, 516, 527, 571, 586, 695, 698, 706, 707, 947, 966, 988, 1000], "ζ = 1": [46, 76, 78, 83, 124, 128, 131, 144, 162, 162, 180, 181, 186, 202, 212, 218, 250, 252, 272, 298, 313, 317, 320, 330, 346, 363, 371, 404, 417, 438, 454, 479, 491, 509, 512, 531, 541, 568, 573, 575, 605, 630, 630, 634, 973, 1010, 1035, 1073]}, "(0, 0, ζ)": {"ζ = 0": [0, 0, 0, 94, 101, 104, 122, 128, 132, 152, 159, 190, 203, 207, 208, 225, 248, 256, 296, 310, 313, 316, 327, 333, 336, 368, 375, 410, 430, 432, 452, 466, 495, 528, 531, 535, 540, 569, 573, 598, 630, 634, 646, 653, 948, 986, 1014, 1070], "ζ = 1/2*": [32, 48, 85, 87, 98, 126, 131, 132, 134, 158, 165, 186, 195, 197, 209, 224, 249, 260, 285, 309, 312, 316, 321, 328, 343, 373, 378, 390, 430, 433, 453, 473, 493, 517, 524, 531, 545, 568, 573, 590, 620, 630, 635, 636, 962, 999, 1026, 1072], "ζ = 1": [46, 76, 78, 83, 124, 128, 131, 144, 162, 162, 180, 181, 186, 202, 212, 218, 250, 252, 272, 298, 313, 317, 320, 330, 346, 363, 371, 404, 417, 438, 454, 479, 491, 509, 512, 531, 541, 568, 573, 575, 605, 630, 630, 634, 973, 1010, 1035, 1073]}}, "density_of_states": {"bin_width_cm-1": 100, "percent_of_modes": [6, 19, 15, 17, 16, 10, 7, 2, 0, 5, 3]}, "mean_frequency_cm-1": 399, "mean_frequency_by_element_cm-1": {"Mg": 307, "Zn": 165, "V": 369, "O": 444}, "debye_temperature_of_the_mean_frequency_K": 766, "widest_gap_cm-1": 196, "branch_groups": [{"branches": 44, "range_cm-1": [0, 747], "kinetic_energy_percent": {"O": 61, "V": 25}}, {"branches": 4, "range_cm-1": [943, 1073], "kinetic_energy_percent": {"O": 77, "V": 23}}], "zero_point_energy_meV_per_atom": 74.2, "vibrational_free_energy_meV_per_atom": {"50 K": 74, "100 K": 73, "200 K": 64, "298 K": 49, "600 K": -32, "1000 K": -193}, "vibrational_entropy_J_per_K_mol_atoms": {"50 K": 1.1, "100 K": 4.3, "200 K": 11.6, "298 K": 18.1, "600 K": 32.5, "1000 K": 44.5}, "isochoric_heat_capacity_J_per_K_mol_atoms": {"50 K": 2.5, "100 K": 7.1, "200 K": 14.2, "298 K": 18.2, "600 K": 22.7, "1000 K": 24.0}, "isochoric_specific_heat_at_298_K_J_per_g_K": 0.642, "mean_on_site_force_constant_N_per_m": {"Mg": 156, "Zn": 132, "V": 575, "O": 247}, "rms_displacement_along_one_axis_at_298_K_Å": null, "rms_displacement_along_one_axis_at_0_K_Å": null, "rms_displacement_by_axis_at_298_K_Å": null}, "structure": {"cell": {"a": 11.125, "b": 3.639, "c": 10.029}, "sites": [["Mg", "2a", 0, 0, 0], ["Zn", "2b", 0.5, 0, 0.2128], ["V", "4c", 0.1513, 0, 0.3089], ["V", "4c", 0.3466, 0, 0.9071], ["O", "2a", 0, 0, 0.4112], ["O", "2b", 0.5, 0, 0.8049], ["O", "4c", 0.1221, 0, 0.1503], ["O", "4c", 0.1723, 0, 0.8748], ["O", "4c", 0.3243, 0, 0.3437], ["O", "4c", 0.3781, 0, 0.0654]], "relaxed_in": "r²SCAN+U (U = 1 eV on V)", "starting_structure": "a calculated one from the Materials Project"}, "ground_state": {"method": "r²SCAN+U", "program": "dft", "energy_above_hull_meV_per_atom": 25, "magnetic_order": "antiferromagnetic"}, "notes_on_the_results": {"notes": ["No mode is imaginary at the wavevectors that were calculated. Between them the interpolation dips to 9i cm⁻¹ in a few modes, which is probably its own error.", "The zone's boundary is listed only where a wave doubles the cell. The softest mode there has 40% of its kinetic energy on V, 32% on O and 27% on Zn, and moves the atoms mostly along c.", "The displacements are unsettled and may be far off, and the sums at 50 to 200 K are less sure than the rest, since they rest on the longest waves, which the interpolation makes too soft.", "The forces are those of its calculated antiferromagnetic order at 0 K.", "The remaining notes are on the crystal's structure and ground state.", "Learned potentials relaxed some other structures of this formula and put them higher, and DFT didn't calculate them, so one may still be lower."]}, "run_times": {"this_property": ["r²SCAN+U single point, 133 runs (spin-polarised): from 24 s (16 atoms, 192 k-points) to 2.4 min (32 atoms, 96 k-points) on 16 vCPUs, summing to 2.4 h.", "PBEsol+U single point, 4 runs (16 atoms, spin-polarised): from 10 s (24 k-points, light settings) to 16 s (48 k-points) on 4 vCPUs (AMD EPYC), summing to 48 s.", "PBEsol+U single point (16 atoms, 192 k-points, spin-polarised): 17 s on 16 vCPUs (AMD EPYC).", "PBEsol+U search for the lowest filling of the orbitals, 2 runs (16 atoms, 12 k-points, spin-polarised, light settings): 8 to 9 s each on 4 vCPUs (AMD EPYC).", "PBEsol+U relaxation (16 atoms, 48 k-points, spin-polarised, 5 steps): 11 s on 16 vCPUs (AMD EPYC).", "PBEsol+U single point with band energies, 3 runs (16 atoms, 192 k-points, spin-polarised): from 15 s (bands at 15 k-points) to 31 s (bands at 106 k-points) on 16 vCPUs (AMD EPYC), summing to 64 s.", "PBEsol+U DFPT permittivity and Born charges with their ground state (16 atoms, 80 k-points, further k-points of its own for the field's response, spin-polarised): 43 s on 16 vCPUs (AMD EPYC).", "phonopy, phonon spectrum and thermal properties from given force constants (16 atoms): 6 s on 4 vCPUs (AMD EPYC).", "phonopy, phonon density of states from given force constants (16 atoms): 3 s on 4 vCPUs (AMD EPYC).", "phonopy, phonon dispersion from given force constants (16 atoms): 2 s on 4 vCPUs (AMD EPYC).", "Together these used 40 vCPU-hours."]}}